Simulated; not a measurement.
{"formula": "Rb2CuVS4", "space_group": "Fddd", "property": "relaxed structure and ground state", "method": {"name": "PBEsol", "program": "VASP 6.6.1", "in_general": "The crystal is relaxed with density functional theory in VASP, a plane-wave PAW code, using PBEsol, a GGA functional, with spin. DFT starts from a learned potential's guess (PET-MAD or PET-OMat) where that lies near the starting structure, and from the starting structure too where the guess goes far. A few collinear magnetic orders are tried wherever a moment survives, and the relaxation keeps the starting symmetry unless such an order lowers it. All this is at 0 K, for perfectly ordered crystals, without zero-point energy, spin–orbit coupling, a Hubbard U or long-range dispersion forces. VASP gives the energies, forces and stresses, and our own optimiser moves the atoms and the cell, with the stress corrected for the finite cutoff."}, "values": {"volume_Å3_per_atom": 25.79, "density_g_per_cm3": 3.33, "formation_energy_eV_per_atom": -1.041, "band_gap_eV": 1.26, "least_direct_gap_eV": 1.56, "magnetic_order": "none"}, "structure": {"origin_choice": 2, "cell": {"a": 5.365, "b": 13.245, "c": 23.231}, "sites": [["Rb", "16g", 0.125, 0.125, 0.4467], ["Cu", "8a", 0.125, 0.125, 0.125], ["V", "8b", 0.125, 0.125, 0.625], ["S", "32h", 0.1083, 0.2803, 0.9284]], "relaxed_in": "PBEsol", "starting_structure": "a measured one from the Crystallography Open Database", "before_relaxation": {"space_group": "Fddd", "origin_choice": 2, "cell": {"a": 5.448, "b": 13.31, "c": 23.431}, "sites": [["Rb", "16g", 0.125, 0.125, 0.4469], ["Cu", "8a", 0.125, 0.125, 0.125], ["V", "8b", 0.125, 0.125, 0.625], ["S", "32h", 0.105, 0.2802, 0.9284]]}}, "measured": ["Measured at 293 K: a = 5.448 Å, b = 13.310 Å and c = 23.431 Å (Rumpf et al., European Journal of Solid State and Inorganic Chemistry 34, 1187, 1997; COD 4030899). The relaxed volume is 2.8% smaller. In the measured cell, the relaxed fractional coordinates put every atom within 0.02 Å of its measured place."], "notes_on_the_results": {"notes": ["Relaxed Rb₂CuVS₄: space group Fddd, 16 atoms in the primitive cell, 25.79 Å³ per atom, 3.33 g/cm³", "Neighbours: Rb has 8 S at 3.34 to 3.56 Å. Cu has 4 S at 2.27 Å and 2 V at 2.68 Å [CuS₄ tetrahedron, angles 102 to 114°]. V has 4 S at 2.16 Å and 2 Cu at 2.68 Å [VS₄ tetrahedron]. S has 1 V at 2.16 Å, 1 Cu at 2.27 Å (V–S–Cu 74°) and 4 Rb at 3.34 to 3.56 Å. The shortest Rb–Cu distance is 3.94 Å and Rb–V 3.94 Å.", "Formation energy: −1.041 eV per atom, from bcc Rb (space group Im-3m), fcc Cu (space group Fm-3m), bcc V (space group Im-3m) and orthorhombic S₈ (space group Fddd).", "Magnetism: no moments survive from a start with parallel spins.", "Band gap (PBEsol): 1.26 eV, indirect, from a point near k = (0.51, 0, 0.29) to Γ. The least direct gap is 1.56 eV, at a point near k = (0.44, 0, 0). Here k is in the reciprocal axes of the conventional cell."]}, "run_times": {"this_calculation": ["VASP, PBEsol single point, 2 runs (16 atoms): 65 s (15 k-points, spin-polarised, light settings) and 73 s (81 k-points) on 32 vCPUs (AMD EPYC).", "The learned potential PET-OMat, finite-difference Hessian to precondition DFT's relaxation (16 atoms): 11 s on 4 vCPUs (AMD EPYC).", "VASP, PBEsol relaxation (16 atoms, 15 k-points, 4 steps): 1.9 min on 32 vCPUs (AMD EPYC).", "VASP, PBEsol single point with band energies (16 atoms, 20 k-points, bands at 66 k-points): 4.8 min on 32 vCPUs (AMD EPYC).", "Together these used 4.8 vCPU-hours."]}}